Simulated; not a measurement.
{"fragment": "O2", "formula": "O2", "covered_by": "PF3*, 3 in the cell, or 3.0 a nm²", "face": "Rh(111)", "about": "Part of a network of reactions for the thermal atomic layer deposition of Rh on itself. The slab was cut from the crystal at rev-vdW-DF2's lattice (a = 3.811 Å), and is 6.6 Å thick, with its lowest 50% of atoms held. In rev-vdW-DF2's tests of this slab with Cl, CO and an adatom, a finer k-mesh than the energies' moved an energy of adsorption by up to 0.01 eV (0.6%), a wider cell (where the site was the same) by 0.04 eV (2.1%), and more held layers by 0.06 eV (3.0%), where the percentages are of those energies' mean size. The clean slab has no moment in rev-vdW-DF2, but r²SCAN+rVV10 has a magnetic state that is 3 meV an atom lower, which isn't used.", "method": "Plane-wave PAW DFT in our DFT code. rev-vdW-DF2 made the structures and vibrations, from starts that learned potentials proposed, and r²SCAN+rVV10, optB88-vdW and RPBE are single points on those structures. optB88-vdW is close kin to rev-vdW-DF2, so their agreement shows little. RPBE has no dispersion, so it binds large fragments too weakly, to the slab and to each other. A star marks what is adsorbed. Energies are electronic, with no zero-point energy unless they say so. PET-MAD ran with D3 dispersion. The slab is Rh64, with its lowest 32 atoms held, in a cell of 1.01 nm² by 22.5 Å, with a dipole correction. Its k-mesh is 2×2 shifted for structures and 3×3 shifted for energies, which are extrapolated from a Gaussian smearing of 0.2 eV. Each energy had a search for lower electronic states. rev-vdW-DF2's also tested for a magnet, and the other methods have spin only where it found one. In a bond or a structure the slab's atoms are marked (s) and the layer's (l), and z is from the slab's highest atom under the layer alone. Atoms count as bonded within 1.22 times the sum of their covalent radii plus 0.1 Å, and hollows of different stacking aren't told apart. Wavenumbers are with the slab held still, so by the reduced mass the stretch of a bond to one of its atoms is too low, by up to about half where that atom is much the lighter. The layer is held still too, so the stretch of a heavy atom's bond to one of its light atoms can be several times too low. The layer's copies are spectators, and whatever the equation names is added to them. Every structure has that same count, which stay whole on the slab but are arranged anew, and its energy is taken against the layer alone, as its own search arranged it, which needn't be the lowest way. What is added can squeeze the spectators into the rest of a small cell, which can cost more than on a wide face at this coverage. Only a metal atom that is added, bare or in a complex, may bond to spectators, and not if one of its ligands is their like. Any other bond to one counts as another species, and so as another step. Whether such a layer would form, or last at a process's temperature, isn't tested here.", "the_layer_alone_in_rev-vdW-DF2": {"copies_by_their_bonds": {"P to 1 Rh": 3}}, "known_errors": ["Against 9 binding energies of H, O and small molecules on Ru, Rh and Ir, derived from measurements, the mean absolute error was 0.33 eV (29% of the mean size) in rev-vdW-DF2, 0.49 (43%) in r²SCAN+rVV10, 0.33 (29%) in optB88-vdW and 0.29 (25%) in RPBE. In rev-vdW-DF2, all of them were too strong. RPBE's error is mostly that of NH₃ and two alkanes, which it binds too weakly or not at all. In rev-vdW-DF2, 7 differences between them of over 0.2 eV (0.61 on average) were 25% off, and 100% had the right sign. So rev-vdW-DF2 missed our pass mark (0.2 eV and 25%, with differences under 50% off and 85% right in sign). Trends between faces are barely tested. No measured case had a halogen, a precursor or a large ligand, or was on Mo or a compound.", "That check is of clean faces. Among spectators only two values were checked, water's binding among O on Ru and CO's barrier to burning among O on Rh (with 0.44 of a layer, against the measured 0.5), and the mean absolute error was 0.18 eV (20% of the mean size) in rev-vdW-DF2, 0.33 (37%) in r²SCAN+rVV10, 0.18 (21%) in optB88-vdW and 0.27 (30%) in RPBE. These are too few for a pass.", "A lower arrangement may exist. A fragment that is no step's reactant has seldom had such a start.", "Of 161 random states and tops on covered faces, a search twice as long from another seed found one lower by over 0.1 eV for 29 (18%), by 1.12 eV at most, and only a higher one for 25. It found one for 1 of the 2 that had none.", "In 14 random cases with no spin in the narrower cells, VASP's r²SCAN+rVV10 gave the saddles' heights over their two ends within 0.008 eV of this program's on average (1.0% of their mean size), and 0.04 eV at worst."], "search": "The learned potential PET-MAD relaxed 56 starts, and then 32 changes to the lowest. The starts brought the free molecule down onto the layer or into a hole in it, or took its poses from the clean face, so a lower form may lie behind a barrier. Another learned potential relaxed the lowest again. DFT relaxed 5 of the proposed structures.", "reaction": "O2(g) → O2*", "its_energy_eV": {"covered": {"rev-vdW-DF2": -1.69, "r²SCAN+rVV10": -1.72, "optB88-vdW": -1.74, "RPBE": -0.83, "range": "0.91 eV, 61% of their mean size (0.05 eV without RPBE)", "signs": "agree"}, "clean": {"rev-vdW-DF2": -1.7, "r²SCAN+rVV10": -1.71, "optB88-vdW": -1.73, "RPBE": -0.92}}, "rise_from_the_clean_face_eV": {"rev-vdW-DF2": 0.01, "r²SCAN+rVV10": -0.01, "optB88-vdW": -0.01, "RPBE": 0.1, "range": "0.11 eV, of values near zero (0.02 eV without RPBE)", "signs": "too near zero to tell"}, "in_rev-vdW-DF2": {"bonded": "O to 2 Rh; O to 1 Rh", "bonded_on_the_clean_face": "O to 2 Rh; O to 1 Rh", "bonds_to_the_slab_Å": {"O1–Rh(s)": [2.08, 2.12], "O2–Rh(s)": [1.97]}, "own_bonds_Å": {"O1–O2": 1.43}, "bader_charge_e": -0.73, "bader_charges_e": {"O1": -0.38, "O2": -0.35}, "work_function_eV": {"the_layer_alone": 5.61, "with_it": 5.73}, "wavenumbers_cm-1": "153 222 283 385 475 671", "to_the_nearest_spectators_Å": ["O1–F(l) 3.17", "O2–P(l) 3.41", "O2–F(l) 3.97"], "structure_Å": "O1 0.00 0.00 1.49; O2 -1.22 -0.71 1.72; Rh(s) 0.89 -1.05 -0.12; Rh(s) -0.44 1.25 -0.11; Rh(s) -1.83 -1.08 -0.11; F(l) 1.45 -2.42 2.95; P(l) -3.18 -3.48 2.14; F(l) -4.47 1.22 2.91"}, "doubts": ["Some of these results are doubtful; see the notes after them."], "notes_on_the_results": {"doubts": ["In rev-vdW-DF2 1 of 3 starts of O2* on the clean face didn't stay as they were. The lowest of those became 2 O*, 2.59 eV below the given state, which may be short-lived."]}, "run_times": ["a search for a fragment's layers with the learned potential PET-MAD (96 atoms): 1,648 s on 16 vCPUs (AMD EPYC).", "anneals by molecular dynamics, and relaxations with a learned potential, and not DFT (76 atoms): 96 s on one shared H100.", "relaxations with a learned potential, and not DFT, 2 runs (76 to 78 atoms): 1 to 2 s each on one shared H100.", "rev-vdW-DF2 relaxation of a slab in our DFT code, 9 runs (76 to 78 atoms): 60 to 331 s each on 16 vCPUs (AMD EPYC, Intel Xeon).", "rev-vdW-DF2 single point on a slab in our DFT code, with a search for lower electronic states, 4 runs (76 to 78 atoms): 48 to 576 s each on 16 vCPUs (AMD EPYC, Intel Xeon).", "a search for a fragment's poses with the learned potential PET-MAD (66 atoms): 126 s on 16 vCPUs (AMD EPYC).", "a search for a fragment's poses among spectators with the learned potential PET-MAD (78 atoms): 378 s on 16 vCPUs (Intel Xeon).", "r²SCAN+rVV10 single point on a slab in our DFT code, with a search for lower electronic states, 2 runs (76 to 78 atoms): 117 to 372 s each on 16 vCPUs (AMD EPYC, Intel Xeon).", "optB88-vdW single point on a slab in our DFT code, with a search for lower electronic states, 2 runs (76 to 78 atoms): 39 to 107 s each on 16 vCPUs (AMD EPYC, Intel Xeon).", "RPBE single point on a slab in our DFT code, with a search for lower electronic states, 2 runs (76 to 78 atoms): 44 to 46 s each on 16 vCPUs (AMD EPYC, Intel Xeon).", "rev-vdW-DF2 force constants of an adsorbate by finite differences in our DFT code (78 atoms): 274 s on 16 vCPUs (Intel Xeon)."]}